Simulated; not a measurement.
{"material": "amorphous SiO₂/largely crystalline HfO₂ with an oxide layer of 50% Tb and 50% W", "family": "dipole layers between amorphous silica and largely crystalline hafnia", "design": {"dopant": "W", "codopant": "Tb", "share": 50}, "added_cations_1e14_per_cm2": {"Tb": 3.63, "W": 3.63}, "method": "Learned potentials made this structure. NEP89 quenched the two films, and PET-MAD relaxed them, and then, with every mass set to 25 u, melted the middle of the stack at 5000 K, held it at 3200 K for 4.5 ps, cooled it to 1400 K in 9 ps and then to 100 K, and relaxed it. r²SCAN in our DFT code at 500 eV (PAW, Γ point, dipole correction) then relaxed it for up to 12 steps, towards 0.12 eV/Å. Atoms tagged 0 stayed where the potentials put them, and those tagged 2 moved as one body. The undoped stacks' and crystalline oxides' values were calculated beforehand in our DFT code, with the same PAW files. A threshold shift is the vacuum step of a blank, which is the same stack with a layer of HfO₂, less this stack's. The learned potential is poor for open 4f shells, so it melted Y in place of Tb, and only the DFT relaxation tells the two apart. There Tb is trivalent, with its 4f electrons held in the core, so their levels are left out of the gap.", "check_against_measurements": "This method missed its check: for six elements, differences between mean shifts were 0.32 V off, where 0.25 was allowed and predicting no change gives 0.44. That supports a large change's direction, and not its size. The other quantities are unchecked. No measured shift was compared for Tb. No measured shift was compared for W.", "limits": "There is no silicon channel, gate metal or fixed charge, and the layer was put at the interface by hand. The potentials have no explicit long-range electrostatics. PET-MAD's energies favour large dipoles more than r²SCAN's do, so it probably exaggerates differences between layers. The slab's free faces can set its gap. The melt's height is fixed by an assumed volume for each oxide, which the added thickness mostly repeats.", "note": "This is one small glass. Its step scatters from glass to glass by 0.6 to 1.2 V, depending on the layer, so only the mean of many is a prediction. A state's shares are as our DFT code divides it among the atoms, and another division would give other shares.", "caution": "Some of these results are doubtful; see the notes after them.", "zero_of_the_shifts": "The blank only adds HfO₂ to HfO₂, which should shift nothing, yet its vacuum step lies 0.26 ± 0.05 V from that of the stack with no layer, for an unknown cause. So the zero of these shifts is unsure by about that much, and those from the blank were mostly more negative than the measured ones. This layer's mean shift is negative from the blank and positive from the stack with no layer, so the calculation doesn't show which way it moves a threshold.", "threshold_shift_of_all_cells_V": {"mean": -0.208, "standard_error": 0.063, "cells": 125, "mean_from_the_stack_with_no_layer": 0.048}, "r2SCAN": {"vacuum_step_hafnia_less_silica_eV": -0.862, "slab_gap_eV": 2.264, "highest_filled_state_shares": {"Si": 0.0, "O": 0.94, "Hf": 0.06, "Tb": 0.0, "W": 0.0}, "lowest_empty_state_shares": {"Si": 0.02, "O": 0.38, "Hf": 0.01, "Tb": 0.01, "W": 0.59}, "threshold_shift_V": -0.298, "largest_force_left_eV_per_angstrom": 0.056, "dopants": {"Tb": {"effective_coordination_number": 5.57, "oxygen_bond_angstrom": 2.284, "share_of_its_oxygens_on_Si": 0.25, "share_of_its_oxygens_on_Hf": 0.45}, "W": {"effective_coordination_number": 4.61, "oxygen_bond_angstrom": 1.85, "share_of_its_oxygens_on_Si": 0.17, "share_of_its_oxygens_on_Hf": 0.39}}, "Si_O_Si_bridges": 43, "oxygens_on_one_Si": 9, "O_O_bonds": 0}, "structure_from_the_learned_potentials": {"cell_angstrom": [10.5, 10.5, 30.0], "elements": "Si Si O O Si O Si O Si Si O O O O O O Si O O Si O O Si O O O O O Si O O O O Si O O Si Si O O Si O Si Si O O Si Si O O O O O O Si O O O O O O O Si O O Si O Si Si O O Si O O O O O O Hf O Hf O O O Hf O O O O O O O Hf O O Hf O O O Hf O Hf Hf Hf Hf O Hf O Hf Hf O Hf O O O O O Hf O O Hf Hf O O Hf Hf O O O O O O O O O Hf Hf O O O Hf O Hf Hf O O O Tb O Tb W O Tb W W O O W Tb O O O O O O O O O O O", "tags": "01010000111000011101111001001111111001100001110001010110001110011110111022211112211121111122122211112122122121122121211221212111121112221121111211111111111111111111111111", "positions_angstrom": [[4.026, 0.804, 6.024], [8.986, 4.315, 10.575], [7.85, 9.579, 5.178], [6.049, 7.357, 10.641], [6.425, 9.243, 5.936], [7.815, 1.216, 8.392], [9.622, 6.257, 5.853], [5.628, 2.714, 8.671], [4.644, 6.591, 10.44], [1.966, 1.946, 10.89], [9.559, 3.829, 12.019], [0.784, 2.546, 5.333], [5.471, 4.987, 5.384], [0.204, 5.222, 5.153], [9.85, 6.064, 7.472], [5.091, 5.16, 9.784], [6.934, 2.09, 9.454], [1.979, 9.503, 8.902], [6.724, 6.075, 7.445], [5.46, 4.43, 8.41], [0.868, 5.417, 13.18], [3.278, 1.501, 11.708], [0.625, 3.954, 12.606], [9.876, 7.841, 5.506], [8.093, 5.905, 5.344], [1.389, 1.256, 15.923], [2.8, 4.302, 5.272], [1.184, 4.244, 7.346], [7.216, 6.67, 11.527], [3.709, 1.126, 14.289], [1.35, 6.596, 8.932], [2.266, 1.875, 9.297], [5.271, 7.189, 14.59], [3.53, 0.386, 12.849], [7.905, 3.262, 9.995], [3.598, 0.368, 7.557], [8.024, 10.09, 8.301], [2.032, 7.98, 9.529], [8.198, 5.72, 10.692], [4.524, 2.376, 5.868], [1.084, 0.961, 5.636], [5.212, 10.276, 5.552], [9.383, 9.387, 5.748], [8.511, 9.383, 11.527], [4.452, 10.241, 19.746], [2.234, 9.871, 12.874], [1.238, 4.073, 5.734], [2.177, 0.593, 8.346], [4.113, 4.438, 7.525], [9.391, 1.666, 14.867], [6.049, 7.687, 5.537], [3.601, 7.522, 9.669], [2.629, 0.649, 5.155], [8.332, 9.548, 9.883], [6.272, 0.812, 12.231], [6.734, 9.429, 7.538], [9.28, 9.691, 7.353], [1.032, 0.646, 7.224], [6.27, 1.279, 10.667], [1.518, 3.424, 11.314], [4.992, 10.288, 12.48], [10.432, 10.447, 5.055], [4.257, 4.004, 5.967], [7.628, 10.447, 12.339], [4.092, 3.737, 13.192], [1.025, 9.727, 11.744], [9.998, 9.487, 12.18], [0.467, 5.274, 8.366], [0.364, 2.201, 15.094], [8.07, 7.907, 12.126], [1.402, 8.325, 10.996], [6.55, 6.152, 5.851], [5.435, 9.732, 24.133], [7.901, 8.313, 22.791], [2.886, 9.855, 24.247], [4.118, 2.776, 20.709], [6.393, 6.97, 16.814], [0.188, 1.21, 22.261], [1.959, 6.098, 18.554], [10.408, 9.883, 24.29], [9.737, 1.309, 23.937], [0.324, 4.716, 18.659], [0.172, 8.251, 22.211], [10.228, 4.489, 9.555], [9.504, 4.646, 23.804], [8.369, 5.312, 18.433], [5.932, 4.634, 19.021], [2.892, 4.273, 18.657], [0.093, 1.916, 18.33], [0.077, 4.776, 22.075], [2.997, 6.513, 24.174], [7.925, 4.461, 22.62], [3.865, 8.353, 20.276], [0.501, 2.972, 24.083], [8.37, 6.338, 24.265], [6.657, 9.917, 22.564], [8.123, 9.13, 15.231], [8.286, 3.361, 16.899], [7.66, 6.318, 20.776], [9.651, 4.974, 16.803], [5.465, 1.256, 22.328], [3.147, 1.186, 20.195], [4.14, 8.195, 23.685], [1.83, 2.968, 22.558], [1.703, 2.842, 17.657], [2.653, 8.222, 22.271], [1.542, 9.918, 22.64], [8.801, 3.3, 20.15], [4.192, 1.009, 23.938], [10.113, 1.726, 20.171], [0.939, 6.554, 20.428], [9.562, 7.988, 23.842], [0.31, 6.398, 24.146], [5.153, 8.32, 21.939], [2.73, 4.76, 22.33], [4.898, 9.296, 17.107], [5.718, 1.699, 24.945], [4.389, 4.612, 20.183], [1.948, 9.933, 20.636], [8.588, 2.918, 24.646], [6.866, 6.287, 22.747], [9.609, 5.443, 20.209], [7.976, 0.828, 23.216], [7.036, 9.987, 20.631], [4.26, 4.896, 23.839], [7.402, 3.345, 18.648], [9.739, 10.31, 20.252], [3.253, 5.767, 14.571], [3.456, 6.406, 20.138], [3.416, 2.973, 24.008], [2.147, 8.271, 18.714], [5.272, 5.076, 22.068], [6.685, 1.53, 18.636], [5.489, 6.725, 24.121], [2.67, 1.104, 22.416], [1.624, 6.422, 22.576], [6.317, 10.132, 18.876], [5.619, 7.962, 19.32], [5.948, 4.251, 24.625], [5.737, 4.415, 14.804], [0.289, 8.741, 19.781], [7.828, 9.018, 17.942], [7.353, 7.083, 18.818], [6.777, 2.766, 23.706], [9.375, 7.397, 19.348], [4.08, 6.191, 11.93], [2.736, 1.201, 18.236], [1.401, 6.908, 14.709], [1.47, 2.514, 20.53], [2.019, 9.888, 16.87], [4.639, 5.439, 13.562], [9.037, 7.058, 16.602], [7.753, 3.007, 14.785], [9.281, 8.824, 16.54], [4.642, 7.687, 16.362], [10.492, 9.552, 17.837], [6.252, 2.018, 13.299], [4.588, 2.682, 14.885], [7.465, 6.87, 14.799], [1.009, 6.157, 16.678], [3.034, 8.33, 15.541], [3.373, 3.158, 16.042], [0.47, 3.543, 16.095], [0.927, 2.741, 13.66], [5.888, 2.09, 15.9], [3.767, 6.553, 17.384], [6.584, 5.888, 12.814], [8.713, 5.095, 14.979], [0.922, 0.695, 11.046], [0.3, 8.79, 15.464]]}, "structure_after_r2SCAN": {"cell_angstrom": [10.5, 10.5, 30.0], "elements": "Si Si O O Si O Si O Si Si O O O O O O Si O O Si O O Si O O O O O Si O O O O Si O O Si Si O O Si O Si Si O O Si Si O O O O O O Si O O O O O O O Si O O Si O Si Si O O Si O O O O O O Hf O Hf O O O Hf O O O O O O O Hf O O Hf O O O Hf O Hf Hf Hf Hf O Hf O Hf Hf O Hf O O O O O Hf O O Hf Hf O O Hf Hf O O O O O O O O O Hf Hf O O O Hf O Hf Hf O O O Tb O Tb W O Tb W W O O W Tb O O O O O O O O O O O", "tags": "01010000111000011101111001001111111001100001110001010110001110011110111022211112211121111122122211112122122121122121211221212111121112221121111211111111111111111111111111", "positions_angstrom": [[4.026, 0.804, 6.024], [8.977, 4.302, 10.54], [7.85, 9.579, 5.178], [6.066, 7.38, 10.555], [6.425, 9.243, 5.936], [7.815, 1.216, 8.392], [9.622, 6.257, 5.853], [5.628, 2.714, 8.671], [4.656, 6.616, 10.37], [1.979, 1.948, 10.859], [9.556, 3.804, 11.976], [0.784, 2.546, 5.333], [5.471, 4.987, 5.384], [0.204, 5.222, 5.153], [9.85, 6.064, 7.472], [5.112, 5.168, 9.762], [6.922, 2.077, 9.445], [1.969, 9.504, 8.889], [6.724, 6.075, 7.445], [5.471, 4.428, 8.395], [0.87, 5.448, 13.006], [3.284, 1.498, 11.68], [0.644, 3.966, 12.503], [9.876, 7.841, 5.506], [8.093, 5.905, 5.344], [1.369, 1.25, 15.8], [2.8, 4.302, 5.272], [1.184, 4.244, 7.346], [7.219, 6.662, 11.436], [3.74, 1.116, 14.255], [1.339, 6.592, 8.941], [2.284, 1.881, 9.272], [5.23, 7.174, 14.437], [3.538, 0.385, 12.821], [7.873, 3.252, 10.01], [3.598, 0.368, 7.557], [8.024, 10.09, 8.301], [2.043, 7.98, 9.506], [8.227, 5.731, 10.614], [4.524, 2.376, 5.868], [1.084, 0.961, 5.636], [5.212, 10.276, 5.552], [9.383, 9.387, 5.748], [8.513, 9.37, 11.503], [4.394, 10.178, 19.6], [2.229, 9.891, 12.858], [1.238, 4.073, 5.734], [2.177, 0.593, 8.346], [4.113, 4.438, 7.525], [9.422, 1.675, 14.64], [6.049, 7.687, 5.537], [3.617, 7.528, 9.575], [2.629, 0.649, 5.155], [8.338, 9.535, 9.863], [6.256, 0.77, 12.176], [6.734, 9.429, 7.538], [9.28, 9.691, 7.353], [1.032, 0.646, 7.224], [6.254, 1.207, 10.608], [1.528, 3.441, 11.212], [4.981, 10.25, 12.432], [10.432, 10.447, 5.055], [4.257, 4.004, 5.967], [7.63, 10.432, 12.31], [4.096, 3.729, 13.098], [1.039, 9.733, 11.719], [10.008, 9.459, 12.126], [0.467, 5.274, 8.366], [0.382, 2.203, 14.948], [8.062, 7.887, 12.094], [1.456, 8.334, 10.986], [6.55, 6.152, 5.851], [5.341, 9.65, 23.964], [7.806, 8.231, 22.622], [2.791, 9.774, 24.077], [4.008, 2.702, 20.57], [6.36, 6.954, 16.643], [0.094, 1.142, 22.093], [1.914, 6.039, 18.408], [10.314, 9.802, 24.12], [9.642, 1.227, 23.767], [0.265, 4.658, 18.48], [0.08, 8.156, 22.044], [10.215, 4.453, 9.516], [9.409, 4.565, 23.634], [8.295, 5.278, 18.238], [5.857, 4.502, 18.833], [2.823, 4.215, 18.517], [-0.016, 1.844, 18.164], [-0.02, 4.707, 21.901], [2.902, 6.431, 24.005], [7.83, 4.379, 22.45], [3.819, 8.265, 20.094], [0.406, 2.89, 23.914], [8.275, 6.257, 24.095], [6.562, 9.835, 22.394], [8.078, 9.143, 15.082], [8.305, 3.339, 16.691], [7.602, 6.245, 20.6], [9.622, 4.977, 16.637], [5.37, 1.175, 22.158], [3.07, 1.095, 20.058], [4.045, 8.113, 23.516], [1.735, 2.886, 22.388], [1.611, 2.783, 17.554], [2.558, 8.14, 22.101], [1.447, 9.837, 22.471], [8.722, 3.258, 19.948], [4.097, 0.927, 23.768], [10.007, 1.653, 20.004], [0.879, 6.47, 20.26], [9.468, 7.906, 23.672], [0.215, 6.317, 23.976], [5.075, 8.229, 21.777], [2.636, 4.678, 22.161], [4.824, 9.274, 16.979], [5.623, 1.617, 24.776], [4.331, 4.514, 20.007], [1.86, 9.87, 20.478], [8.493, 2.837, 24.476], [6.771, 6.205, 22.578], [9.536, 5.365, 20.038], [7.881, 0.747, 23.046], [6.971, 9.889, 20.462], [4.165, 4.814, 23.67], [7.364, 3.286, 18.413], [9.682, 10.231, 20.09], [3.206, 5.738, 14.469], [3.418, 6.322, 19.986], [3.322, 2.891, 23.839], [2.115, 8.206, 18.578], [5.191, 4.978, 21.9], [6.744, 1.443, 18.476], [5.394, 6.643, 23.952], [2.575, 1.022, 22.247], [1.529, 6.341, 22.407], [6.258, 10.077, 18.72], [5.567, 7.889, 19.145], [5.854, 4.17, 24.456], [5.717, 4.453, 14.716], [0.236, 8.673, 19.621], [7.793, 8.992, 17.784], [7.324, 7.051, 18.657], [6.683, 2.684, 23.536], [9.326, 7.333, 19.186], [4.055, 6.236, 11.845], [2.664, 1.148, 18.102], [1.362, 6.928, 14.562], [1.37, 2.426, 20.347], [2.016, 9.855, 16.739], [4.605, 5.446, 13.465], [9.012, 7.068, 16.432], [7.785, 3.034, 14.574], [9.243, 8.836, 16.39], [4.606, 7.652, 16.239], [10.474, 9.506, 17.697], [6.219, 2.012, 13.193], [4.604, 2.71, 14.806], [7.449, 6.898, 14.628], [0.97, 6.159, 16.536], [3.019, 8.29, 15.39], [3.386, 3.152, 15.967], [0.452, 3.53, 15.961], [1.008, 2.777, 13.555], [5.934, 2.139, 15.797], [3.731, 6.51, 17.25], [6.569, 5.844, 12.683], [8.732, 5.118, 14.796], [0.924, 0.7, 11.018], [0.257, 8.823, 15.314]]}, "notes_on_the_results": {"known_limit": "Where our DFT code holds a lanthanide's 4f shell in the core, it uses pslibrary's PAW files with an added f projector. That projector was set by agreement with VASP, so a repeat in VASP isn't wholly independent. "}, "run_times": ["melt and quench of 2 cells with the learned potential PET-MAD, 64 runs (170 atoms): 2,822 to 5,839 s each on 4 vCPUs (AMD EPYC, Intel Xeon).", "r²SCAN relaxation in our DFT code, 128 runs (170 atoms): 163 to 1,241 s each on 16 vCPUs (AMD EPYC, Intel Xeon).", "HSE06 single point in our DFT code, 3 runs (170 atoms): 606 to 1,069 s each on 16 vCPUs (AMD EPYC, Intel Xeon)."]}